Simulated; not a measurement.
{"formula": "Ba6Ag5Sn", "space_group": "Immm", "property": "Mössbauer parameters", "of": {"nucleus": "119Sn"}, "method": {"name": "r²SCAN", "program": "dft", "known_error": "In our tests its isomer shifts missed 27 measured ones by 0.12 mm/s on average, and its splittings were typically a quarter off, and too large for tin(II)."}, "notes": ["The parameters are for atoms at rest. Velocities are for the γ ray of 23.87 keV. The splitting has the sign of eQVzz, for the excited level's tabulated quadrupole moment Q of −132 mb (Stone, IAEA, INDC(NDS)-0833, 2021).", "The isomer shift is against CaSnO₃ or SnO₂, from the density at the nucleus by a straight line that is fitted to the measured shifts of 27 sites. How well it ranks similar crystals hasn't been tested.", "Spin–orbit coupling is left out, which can move the gradients at and beside Sn. In our tests it moved some heavy elements' by next to nothing, and Bi's in Bi₂Se₃ by over half.", "Where the asymmetry is near 1, the signs and Vzz's axis say little."], "values": {"sites": {"Sn": {"isomer_shift_mm_per_s": 2.07, "quadrupole_splitting_mm_per_s": -0.51, "Vzz_1e21_V_per_m2": 5.45, "asymmetry": 0.93, "Vzz_axis": "along a"}}}, "structure": {"cell": {"a": 5.782, "b": 8.304, "c": 17.448}, "sites": [["Ba", "4g", 0, 0.2469, 0], ["Ba", "8l", 0, 0.2497, 0.3334], ["Ag", "2b", 0, 0.5, 0.5], ["Ag", "4i", 0, 0, 0.1669], ["Ag", "4j", 0.5, 0, 0.3347], ["Sn", "2c", 0.5, 0.5, 0]], "relaxed_in": "r²SCAN", "starting_structure": "a calculated one from the Alexandria database"}, "ground_state": {"method": "r²SCAN", "program": "dft", "energy_above_hull_meV_per_atom": 67, "magnetic_order": "none"}, "notes_on_the_results": {"notes": ["By Löwdin's projections, Sn's valence shell holds 1.41 s and 3.08 p electrons, of which the p orbital along the axis of Vzz holds 0.99 electrons, and the two across it 1.04 each on average. These counts move charge from anions to cations, so they compare only between sites with like neighbours, and to about 0.03 electron. In our tests an imbalance of under 0.2 electron followed the gradient poorly. In a few test crystals an s electron was worth about +3.6 mm/s of shift, and a p electron −0.4."]}, "run_times": {"this_property": ["r²SCAN single point with electric field gradients (12 atoms, 480 k-points): 23 s on 16 vCPUs (AMD EPYC).", "r²SCAN single point with electric field gradients (12 atoms, 192 k-points): 43 s on 4 vCPUs (AMD EPYC).", "r²SCAN single point (12 atoms, 192 k-points): 65 s on 4 vCPUs (AMD EPYC).", "Together these used 13 vCPU-minutes."]}}